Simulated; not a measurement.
{"formula": "Bi(CO3)F", "space_group": "P-62m", "property": "Seebeck coefficient against doping and temperature", "of": {"carriers": "holes"}, "method": {"name": "Boltzmann equation at a constant relaxation time, on HSE06's bands with spin–orbit coupling, as our own script fitted them to its levels and r²SCAN's", "program": "The DFT code and BoltzTraP2 26.3.1", "known_error": "In our only tests with gaps over 1 eV in r²SCAN, on three oxides and TiCoSb, whose gaps reach 2.2 eV, it fell short of all 14 measured coefficients, typically by a third."}, "notes": ["BoltzTraP2 interpolated the bands from 99 k-points that symmetry leaves distinct, and misses further points near the edges by about 1 meV.", "Each mass is that of one parabolic band with as many holes and the same conductivity or Seebeck coefficient.", "While one sign of carrier conducts, the coefficient depends on how the relaxation time changes with energy, and not on its length. The second set of values has scattering in proportion to the density of states, which in doped crystals missed measurements by more, nearly always falling short, and sometimes had the wrong sign.", "Doping only moves the Fermi level in the static crystal's bands, which is crude at 10²¹ per cm³. Phonon drag and polarons are left out, and whether the crystal can be so doped or so heated isn't calculated.", "The remaining notes are on the crystal's structure and ground state.", "With spin–orbit coupling a gap in r²SCAN is usually too narrow, so it needn't be nearer the real one than the gap without."], "caution": "Some of these results are doubtful; see the notes after them.", "values": {"net_doping_per_cm3": [1e+18, 1e+19, 1e+20, 1e+21], "seebeck_coefficient_microvolt_per_K": {"300 K": [781, 583, 384, 189], "600 K": [842, 643, 445, 247], "900 K": [867, 669, 470, 271]}, "seebeck_coefficient_with_scattering_by_density_of_states_microvolt_per_K": {"300 K": [766, 568, 369, 171], "600 K": [822, 624, 426, 228], "900 K": [862, 663, 465, 268]}, "seebeck_coefficient_by_axis_microvolt_per_K": {"a": {"300 K": [769, 571, 373, 181], "600 K": [845, 647, 449, 253], "900 K": [876, 678, 480, 281]}, "c": {"300 K": [782, 584, 385, 190], "600 K": [841, 643, 445, 246], "900 K": [866, 668, 469, 270]}}, "conductivity_over_relaxation_time_1e18_per_ohm_m_s": {"300 K": [0.008, 0.08, 0.8, 7.8], "600 K": [0.0072, 0.072, 0.72, 7.0], "900 K": [0.0062, 0.062, 0.62, 6.0]}, "conductivity_over_relaxation_time_by_axis_1e18_per_ohm_m_s": {"a": {"300 K": [0.00096, 0.0096, 0.096, 0.9], "600 K": [0.00083, 0.0083, 0.083, 0.81], "900 K": [0.00074, 0.0074, 0.074, 0.73]}, "c": {"300 K": [0.022, 0.22, 2.2, 22], "600 K": [0.02, 0.2, 2.0, 19], "900 K": [0.017, 0.17, 1.7, 17]}}, "fermi_level_below_the_valence_band_top_eV": {"300 K": [-0.18, -0.12, -0.06, 0.01], "600 K": [-0.41, -0.29, -0.17, -0.04], "900 K": [-0.65, -0.47, -0.29, -0.1]}, "conductivity_mass_in_electron_masses": {"300 K": [3.5, 3.5, 3.5, 3.6], "600 K": [3.9, 3.9, 3.9, 4.0], "900 K": [4.6, 4.6, 4.6, 4.7]}, "seebeck_mass_in_electron_masses": {"300 K": [9.3, 9.3, 9.2, 8.7], "600 K": [7.4, 7.4, 7.4, 7.1], "900 K": [6.0, 6.0, 6.0, 5.8]}, "highest_power_factor_over_relaxation_time_1e10_W_per_m_K2_s": {"300 K": 28, "600 K": 43, "900 K": 44}, "doping_at_that_power_factor_per_cm3": {"300 K": 1e+21, "600 K": 1e+21, "900 K": 1e+21}, "seebeck_coefficient_at_that_power_factor_microvolt_per_K": {"300 K": 189, "600 K": 247, "900 K": 271}, "gap_of_these_bands_eV": 4.06}, "structure": {"cell": {"a": 7.118, "c": 4.836}, "sites": [["Bi", "3f", 0.3235, 0, 0], ["C", "3g", 0.6077, 0, 0.5], ["O", "3g", 0.4258, 0, 0.5], ["O", "6i", 0.6931, 0, 0.2677], ["F", "1a", 0, 0, 0], ["F", "2c", "1/3", "2/3", 0]], "relaxed_in": "r²SCAN", "starting_structure": "a guess, made by putting other elements into another crystal's structure, and relaxing or resizing it with learned potentials"}, "ground_state": {"method": "r²SCAN", "program": "dft", "energy_above_hull_meV_per_atom": 13, "magnetic_order": "none"}, "notes_on_the_results": {"notes": ["The bands are r²SCAN's, corrected by a fit to HSE06's own levels at 51 k-points. Near the edges the fit misses a point that is left out of it by about 10 meV, on average.", "The bands have a gap of 4.06 eV, against a gap of 3.02 eV in r²SCAN with spin–orbit coupling.", "Within 0.3 eV of their top, the valence bands have maxima at M (one valley), at Γ (one valley, 0.01 eV lower), at L (3 valleys, 0.07 eV lower), at K (2 valleys, 0.08 eV lower) and further off at other points. Near the valence band's top the fit misses one of HSE06's own levels by 56 meV, so a valley there may be only the fit's, and the holes' masses and coefficients may be well off. Valleys with a barrier of under 15 meV between them count as one.", "The values without an axis are for grains of all orientations side by side. It can conduct under 5% as well in the plane of a and b as it does at best, so the coefficient there is of little use.", "The highest power factor is sought among the dopings of 10¹⁷ to 10²¹ per cm³ that give the coefficient the carriers' own sign, and leave the Fermi level within 0.5 eV of the gap. At 300, 600 and 900 K it is still rising at one of those limits.", "The remaining notes are on the crystal's structure and ground state.", "Without spin–orbit coupling, a wide gap in r²SCAN of an oxide of Bi is typically within about 10% of the measured edge of absorption."]}, "run_times": {"this_property": ["r²SCAN+SOC single point with band energies, 5 runs (18 atoms, 80 k-points): from 8 s (bands at 17 k-points) to 74 s (bands at 30 k-points) on 16 vCPUs, summing to 2.9 min.", "Gaussian-process model of a hybrid's correction to the bands, 4 runs: 1 to 3 s each on 4 vCPUs (AMD EPYC), summing to 7 s.", "HSE06+SOC single point with band energies, 4 runs (18 atoms, 36 k-points, light settings): from 5.7 min (bands at 9 k-points) to 16 min (bands at 12 k-points) on 16 vCPUs (Intel Xeon), summing to 43 min.", "BoltzTraP2, band interpolation and Boltzmann transport (18 atoms, 20 bands, 99 irreducible k-points): 6 s on 4 vCPUs (AMD EPYC).", "BoltzTraP2, band interpolation and search for valleys (18 atoms, 20 bands, 99 irreducible k-points): 3 s on 4 vCPUs (AMD EPYC).", "Together these used 12 vCPU-hours."]}}